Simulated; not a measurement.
{"formula": "In5I4Cl", "space_group": "I4", "property": "orbital make-up of the electronic states", "method": {"name": "r²SCAN+rVV10, with Löwdin's projections of the states", "program": "our DFT code", "known_error": "In our tests on 61 crystals, our DFT code and VASP agreed within 0.05 eV on a centre and 1 point on a share nine times in ten, but another choice of orbitals often changes a share by 10 to 60% of itself, and typically moves a centre by 0.1 eV, or by 0.3 for an early metal's d and 0.7 for a metal's p."}, "notes": ["Our DFT code projects the states on free atoms' orbitals, made orthogonal by Löwdin's method, and our own script averages over energy, so counts and shares are approximate.", "A shell's centre is the mean energy of the middle 80% of its filled states, over all its element's atoms, and its marks are the means around their 10% and 90% points. Its count includes its share of the bonds, so a formally empty shell has one too.", "Energies are from the valence-band top, and states are counted down to −17 eV. A shell may have gaps between its marks, so its centre is a mean and needn't be a level. Weight in a distant band can pull a mark far out, and the centre too.", "The shares of the highest filled and the lowest empty state are means over any states that are degenerate with them. Those within 0.3 eV can differ, since a flatter band nearby can outweigh that state.", "The rest of the states lies in shells that aren't named, such as most elements' outer s, or in no orbital, as between the atoms.", "These states are calculated without spin–orbit coupling, which would split I 5p and In 5p.", "The remaining notes are on the crystal's structure and ground state.", "The gap of a halide in r²SCAN+rVV10 is typically 25 to 35% too narrow, by our tests."], "caution": "The crystal's structure or ground state is in some doubt; see the notes after the results.", "structure": {"cell": {"a": 10.359, "c": 6.808}, "sites": [["In", "2a", 0, 0, 0], ["In", "8c", 0.0899, 0.2624, 0.6005], ["I", "8c", 0.0758, 0.3108, 1.1169], ["Cl", "2a", 0, 0, 0.3978]], "relaxed_in": "r²SCAN+rVV10", "starting_structure": "a calculated one from the Alexandria database"}, "values": {"filled_shells": {"In 5s": {"electrons_per_atom": 1.9, "centre_eV": -2.97, "lower_mark_eV": -5.2, "upper_mark_eV": -0.4}, "In 5p": {"electrons_per_atom": 1.0, "centre_eV": null, "lower_mark_eV": null, "upper_mark_eV": -1.0}, "I 5p": {"electrons_per_atom": 5.2, "centre_eV": -2.35, "lower_mark_eV": -4.4, "upper_mark_eV": -0.7}, "Cl 3p": {"electrons_per_atom": 5.4, "centre_eV": -3.22, "lower_mark_eV": -5.0, "upper_mark_eV": -1.3}}, "shares_within_0.3_eV_of_the_valence_band_top_percent": {"In 5s": 46, "I 5p": 40, "In 5p": 8, "Cl 3p": 5, "the rest": 1}, "shares_within_0.3_eV_of_the_conduction_band_bottom_percent": {"In 5p": 75, "In 5s": 7, "I 5p": 6, "Cl 3p": 1, "the rest": 11}, "shares_of_the_highest_filled_state_percent": {"In 5s": 44, "I 5p": 41, "In 5p": 8, "Cl 3p": 6, "the rest": 1}, "shares_of_the_lowest_empty_state_percent": {"In 5p": 74, "In 5s": 9, "I 5p": 4, "Cl 3p": 1, "the rest": 12}}, "ground_state": {"method": "r²SCAN+rVV10", "program": "our DFT code", "energy_above_hull_meV_per_atom": 53, "magnetic_order": "none"}, "notes_on_the_results": {"notes": ["Part of In 5p lies far down, among the s bands, which pull its lower mark down to −12.7 eV, and can pull its centre too, which comes out at −3.96 eV, so neither is given as a value.", "The remaining notes are on the crystal's structure and ground state.", "The crystal's relaxation moved far from the starting structure."]}, "run_times": {"this_property": ["Our DFT code, r²SCAN+rVV10 single point with density of states (10 atoms, 5×5×5 k-mesh, 10×10×10 k-mesh for the density of states): 80 s on 16 vCPUs (Intel Xeon)."]}}